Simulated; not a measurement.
{"formula": "KYCl4", "space_group": "P2/c", "property": "orbital make-up of the electronic states", "method": {"name": "r²SCAN+rVV10, with Löwdin's projections of the states", "program": "our DFT code", "known_error": "In our tests on 61 crystals, our DFT code and VASP agreed within 0.05 eV on a centre and 1 point on a share nine times in ten, but another choice of orbitals often changes a share by 10 to 60% of itself, and typically moves a centre by 0.1 eV, or by 0.3 for an early metal's d and 0.7 for a metal's p."}, "notes": ["Our DFT code projects the states on free atoms' orbitals, made orthogonal by Löwdin's method, and our own script averages over energy, so counts and shares are approximate.", "A shell's centre is the mean energy of the middle 80% of its filled states, over all its element's atoms, and its marks are the means around their 10% and 90% points. Its count includes its share of the bonds, so a formally empty shell has one too.", "Energies are from the valence-band top, and states are counted down to −17 eV. A shell may have gaps between its marks, so its centre is a mean and needn't be a level. Weight in a distant band can pull a mark far out, and the centre too.", "The shares of the highest filled and the lowest empty state are means over any states that are degenerate with them. Those within 0.3 eV can differ, since a flatter band nearby can outweigh that state.", "The rest of the states lies in shells that aren't named, such as most elements' outer s, or in no orbital, as between the atoms. Most metals' empty p shells aren't projected on, so their neighbours' counts and shares take in part of that weight.", "The d shell of Y is wide enough to take in part of the neighbours' states, so its weight in the filled states can be too high.", "The remaining notes are on the crystal's structure and ground state.", "The gap of a halide in r²SCAN+rVV10 is typically 25 to 35% too narrow, by our tests."], "caution": "The crystal's structure or ground state is in some doubt; see the notes after the results.", "structure": {"cell": {"a": 7.017, "b": 7.224, "c": 7.06, "beta": 98.89}, "sites": [["K", "2e", 0, 0.2224, 0.25], ["Y", "2f", 0.5, 0.6726, 0.25], ["Cl", "4g", 0.2602, 0.0847, 0.6063], ["Cl", "4g", 0.2761, 0.427, 0.009]], "relaxed_in": "r²SCAN+rVV10", "starting_structure": "a calculated one, made by putting other elements into a structure from the Materials Project or the Crystallography Open Database and relaxing it with the learned potential PET-OMat"}, "values": {"filled_shells": {"K 3p": {"electrons_per_atom": 6.0, "centre_eV": -10.99, "lower_mark_eV": -11.0, "upper_mark_eV": -10.9}, "Y 4d": {"electrons_per_atom": 1.6, "centre_eV": null, "lower_mark_eV": null, "upper_mark_eV": -0.8}, "Cl 3p": {"electrons_per_atom": 5.5, "centre_eV": -1.33, "lower_mark_eV": -2.6, "upper_mark_eV": -0.3}}, "shares_within_0.3_eV_of_the_valence_band_top_percent": {"Cl 3p": 97, "Y 4d": 2, "the rest": 1}, "shares_within_0.3_eV_of_the_conduction_band_bottom_percent": {"Y 4d": 83, "Cl 3p": 9, "the rest": 8}, "shares_of_the_highest_filled_state_percent": {"Cl 3p": 98, "Y 4d": 1, "the rest": 1}, "shares_of_the_lowest_empty_state_percent": {"Y 4d": 77, "Cl 3p": 10, "the rest": 13}}, "ground_state": {"method": "r²SCAN+rVV10", "program": "our DFT code", "energy_above_hull_meV_per_atom": 47, "magnetic_order": "none"}, "notes_on_the_results": {"notes": ["Part of Y 4d lies far down, among the s bands, which pull its lower mark down to −13.5 eV, and can pull its centre too, which comes out at −3.28 eV, so neither is given as a value.", "The highest energy at which K 3p holds most of the states is −10.90 eV, and the next band begins 7.85 eV above that.", "The remaining notes are on the crystal's structure and ground state.", "The crystal's relaxation moved far from the starting structure.", "Another structure of this formula, one built by analogy with a form of NaYCl₄, in space group P-1, lies 31 meV per atom below the crystal."]}, "run_times": {"this_property": ["Our DFT code, r²SCAN+rVV10 single point with density of states (12 atoms, 4×4×4 k-mesh, 8×8×8 k-mesh for the density of states): 41 s on 16 vCPUs (Intel Xeon)."]}}